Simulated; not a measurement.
{"formula": "Fe14CoAl", "space_group": "Cmmm", "property": "magnetic ground state among collinear orders", "method": {"name": "r²SCAN", "program": "dft", "known_error": "On metals of V to Ni other than oxides and halides in our tests, it told rightly whether a magnet has a net moment or is an antiferromagnet in 82 of 96, made strong magnets' net moments 14% too large on average, and gave moments to 13 of 22 that have no magnetic order. Its competing phases and elements may have used one too. Put on one zero, their energies agreed within 0.13 meV per atom in nine of ten, but about one magnetic run in fifty ended in another state."}, "notes": ["The moments are spins alone, and a site's is that within a sphere whose radius is about 0.4 of its atom's shortest bond.", "A label such as Fe1 counts that element's sites, in the structure's order.", "Moments that are too large can reverse the polarisation's sign, as they do in iron.", "r²SCAN puts the magnetic metals Cr, Fe and Co too low in energy beside many of their compounds, so one that has been made can seem unstable, most of all where that element is among its competing phases.", "In our tests r²SCAN made most magnetic metals' net moments too large, a few by over half. A weak moment can be several times too large, and even a large one may not be real."], "caution": "Some of these results are doubtful; see the notes after them.", "structure": {"cell": {"a": 5.775, "b": 8.08, "c": 8.069}, "sites": [["Fe", "2a", 0, 0, 0], ["Fe", "2b", 0.5, 0, 0], ["Fe", "4e", 0.25, 0.25, 0], ["Fe", "4f", 0.25, 0.25, 0.5], ["Fe", "8n", 0, 0.2452, 0.2513], ["Fe", "8o", 0.2583, 0, 0.2485], ["Co", "2c", 0.5, 0, 0.5], ["Al", "2d", 0, 0, 0.5]], "relaxed_in": "r²SCAN", "starting_structure": "a calculated one from the Alexandria database"}, "values": {"magnetic_order": "ferromagnetic", "kind_of_order_is_decided_in_this_method": true, "net_moment_μB_per_formula_unit": 38.27, "magnetisation_T": 2.37, "site_moments_μB": {"Fe1": 2.83, "Fe2": 2.71, "Fe3": 2.8, "Fe4": 2.73, "Fe5": 2.73, "Fe6": 2.77, "Co": 1.95, "Al": -0.14}, "spin_polarisation_at_fermi_level_percent": -37, "list_of_orders": [{"order": "parallel spins", "energy_meV_per_magnetic_atom": 0}, {"order": "spins opposed in none of the Fe2–Fe6 pairs at 2.44 Å, none of the Co–Fe6 pairs at 2.46 Å, none of the Fe4–Fe5 pairs at 2.47 Å and all of the Fe1–Fe3 pairs at 2.48 Å", "energy_meV_per_magnetic_atom": 96}, {"order": "spins opposed in all of the Fe2–Fe6 pairs at 2.44 Å, none of the Co–Fe6 pairs at 2.46 Å, none of the Fe4–Fe5 pairs at 2.47 Å and none of the Fe1–Fe3 pairs at 2.48 Å", "energy_meV_per_magnetic_atom": 101}, {"order": "Co opposed to Fe (spins opposed in none of the Fe2–Fe6 pairs at 2.44 Å, all of the Co–Fe6 pairs at 2.46 Å, none of the Fe4–Fe5 pairs at 2.47 Å and none of the Fe1–Fe3 pairs at 2.48 Å)", "energy_meV_per_magnetic_atom": 106}]}, "ground_state": {"method": "r²SCAN", "program": "dft", "energy_above_hull_meV_per_atom": 11}, "notes_on_the_results": {"notes": ["By their coarse meshes of k-points, the list's energies can be several meV off.", "The polarisation is averaged over about 0.1 eV, and is negative since it favours the minority spin.", "This is the lowest state found from 44 collinear starts. The list's distances and energies, per Fe or Co atom, are from rougher runs with fewer k-points, on the structure relaxed from parallel spins. With the two compared states relaxed and with the full k-points, the best other state lies 95 meV per Fe or Co atom higher. The list leaves out further states, from +166 up."]}}